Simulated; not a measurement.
{"formula": "TeF4", "space_group": "P2_12_12_1", "property": "large polarons", "method": {"name": "r²SCAN+rVV10, by Fröhlich's model and Feynman's solution of it, from the band masses, the Born charges and the vibrations at Γ, with the response to a field in r²SCAN", "program": "dft", "known_error": "In our tests on six simple semiconductors and halides, the electrons' coupling lay within 20% of the value that follows from measurements in five (listed by Devreese, arXiv:cond-mat/0004497) and was half of it in CuCl (whose measured phonon we took from memory), and holes, edges of d or f bands and compounds of Pb, Bi or Po weren't tested."}, "notes": ["Spin–orbit coupling is left out. Where the edge is made of the p, d or f levels of Te, it can change a mass severalfold, and the other values change with the mass.", "Masses are in electron masses, at the polar phonons' energy from each band edge, and α is the Fröhlich coupling. The model leaves out short-range forces, which can trap a carrier whatever its α.", "Here k is in the reciprocal vectors of the cell that is given.", "The remaining notes are on the crystal's structure and ground state.", "The gap of a halide in r²SCAN+rVV10 is typically 25 to 35% too narrow, by our tests.", "With spin–orbit coupling a gap in r²SCAN+rVV10 is usually too narrow, so it needn't be nearer the real one than the gap without."], "caution": "Some of these results are doubtful; see the notes after them.", "values": {"electron_frohlich_coupling": null, "electron_polaron_binding_meV": null, "electron_polaron_mass_m_e": null, "hole_frohlich_coupling": 6.99, "hole_polaron_binding_meV": null, "hole_polaron_mass_m_e": null, "mean_longitudinal_polar_phonon_meV": 47}, "structure": {"cell": {"a": 4.894, "b": 6.445, "c": 8.972}, "sites": [["Te", "4a", 0.1484, -0.0064, 0.3707], ["F", "4a", 0.1215, 0.678, 0.252], ["F", "4a", 0.0098, 0.1161, 0.9389], ["F", "4a", 0.1642, 0.974, 0.6911], ["F", "4a", 0.2112, 0.7451, 0.9259]], "relaxed_in": "r²SCAN+rVV10", "starting_structure": "a measured one from the Crystallography Open Database"}, "ground_state": {"method": "r²SCAN+rVV10", "program": "dft", "energy_above_hull_meV_per_atom": 0, "magnetic_order": "none"}, "notes_on_the_results": {"notes": ["ε∞ is 2.70 and ε₀ is 10.8, and 1/ε∞ − 1/ε₀, as a mean over directions, is 0.265. The longitudinal polar modes that screen most lie between 23 and 83 meV. One mean stands for them only roughly.", "Electrons, at the zone-boundary point k = (0.5, 0, 0): the conductivity mass is 1.1, and α uses ⟨√m⟩² = 1.4, over 2 bands. Summed over the polar modes, α is 5.50, and with a mean phonon of 47 meV the length √(ħ/2mω) is 7.6 Å. The polaron is bound by 282 meV, and its mass is 7.1. With the band's anisotropy, the coupling is taken to add to the polaron's mass as α = 5.86 would in a round band. The bands' mixing, which is left out, would make the polaron heavier. By direction and band, the masses run from about 0.69 to 11 or more, so one mass stands for them only roughly. The polaron's mass is unsure, since at so strong a coupling it rises steeply with any error in α, and the carrier may trap itself. None of these numbers for the electrons counts as a value, since in r²SCAN+rVV10 another valley, or a flat stretch of the band, lies within 0.05 eV of their edge, and the model leaves that out.", "Holes, at a point near k = (0.43, 0, 0): the conductivity mass is 2.0, and α uses ⟨√m⟩² = 2.3. Summed over the polar modes, α is 6.99, and with a mean phonon of 47 meV the length √(ħ/2mω) is 6.0 Å. The polaron is bound by 377 meV, and its mass is 87. With the band's anisotropy, the coupling is taken to add to the polaron's mass as α = 8.45 would in a round band. By direction and band, the masses run from about 1.1 to 6.5 or more, so one mass stands for them only roughly. The polaron's binding and mass count as no value, since so strongly coupled a carrier may well trap itself and hop, which a large polaron's model doesn't describe.", "The remaining notes are on the crystal's structure and ground state.", "Its volume ends 12% smaller and its cell's a ends 9% shorter than in the measured structure from which it began. The calculation leaves out thermal and zero-point expansion."]}, "run_times": {"this_property": ["r²SCAN+rVV10 finite-difference Γ-point phonons with their ground state (20 atoms, 36 k-points): 7.6 min on 16 vCPUs (AMD EPYC).", "r²SCAN DFPT permittivity and Born charges with their ground state (20 atoms, 36 k-points): 61 s on 16 vCPUs (AMD EPYC).", "r²SCAN+rVV10 single point with band energies, 2 runs (20 atoms, 36 k-points): 16 s (bands at 99 k-points) and 21 s (bands at 56 k-points) on 16 vCPUs (AMD EPYC).", "r²SCAN+rVV10 single point with band energies, 3 runs (20 atoms, 36 k-points): from 12 s (bands at 1 k-point) to 16 s (bands at 7 k-points) on 4 vCPUs (AMD EPYC), summing to 44 s.", "Together these used 2.5 vCPU-hours."]}}